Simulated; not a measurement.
{"formula": "CrBr3", "space_group": "R-3", "property": "the optical frequencies, with the atoms that move in each", "method": {"name": "lattice dynamics at Γ, starting from the crystal as relaxed in HSEsol", "program": "our DFT code", "run_in": "HSEsol", "as_run": ["Our DFT code calculated the vibrations at Γ by perturbation theory in HSEsol, for the relaxed crystal, in its magnetic order. The force constants come from a coarser k-mesh than usual, on which soft polar vibrations come out too soft."], "in_general": "The harmonic frequencies at the zone centre of the primitive cell are calculated in the ground state's own method and magnetic order, for a metal or an insulator. They leave out the longitudinal shift, anharmonicity and the rest of the zone, so they can't show that a crystal is stable. Against 15 or more crystals' measurements, r²SCAN's and HSE06's highest frequency was typically 2 or 3% off, more if soft. Our DFT code gives the force constants, or VASP the forces on displaced atoms, from which our own scripts take them. The scripts impose the crystal's symmetry and the acoustic sum rule, and find the modes.", "caveats": ["It is sometimes given in P3, a subgroup of this structure's R-3."]}, "notes": ["Our DFT code calculated the vibrations at Γ by perturbation theory in HSEsol, for the relaxed crystal, in its magnetic order. The force constants come from a coarser k-mesh than usual, on which soft polar vibrations come out too soft."], "structure": {"cell": {"a": 6.3, "c": 19.277}, "sites": [["Cr", "6c", 0, 0, 0.1666], ["Br", "18f", -0.0216, 0.312, 0.0931]], "relaxed_in": "HSEsol", "starting_structure": "a measured one from the Crystallography Open Database"}, "values": {"lowest_optical_vibration_at_Γ_in_cm⁻¹": 70, "highest_vibration_at_Γ_without_the_longitudinal_shift_in_cm⁻¹": 320}, "notes_on_the_results": {"notes": ["Optical vibrations at Γ in cm⁻¹, each with the element that has the largest share of its kinetic energy: 70 (×2, 100% Br), 79 (97% Br), 101 (100% Br), 108 (×2, 96% Br), 120 (78% Br), 142 (×2, 87% Br), 154 (×2, 98% Br), 160 (×2, 100% Br), 183 (100% Br), 185 (100% Br), 249 (78% Cr), 266 (×2, 78% Cr), 287 (×2, 85% Cr), 320 (80% Cr). In a polar crystal these are the transverse frequencies.", "Each element's frequency in cm⁻¹, if one of its atoms moved in every primitive cell, all in step, with the other atoms held, as a root mean square over sites and directions: Cr 255 and Br 139. The root mean square of all the frequencies at Γ, with the three acoustic ones as zero, is 176 cm⁻¹."]}, "run_times": {"this_calculation": ["Our DFT code, HSEsol DFPT Γ-point phonons with their ground state (8 atoms, 25 k-points, spin-polarised): 8.0 min on 32 vCPUs (AMD EPYC)."]}}